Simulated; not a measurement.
{"formula": "Mg4Zn3Ga4", "space_group": "P2/m", "property": "plasma frequency and Fermi velocity", "method": {"name": "r²SCAN", "program": "The DFT code and BoltzTraP2 26.3.1", "known_error": "In our tests on 28 metals, its plasma frequencies missed the measured ones by 13% in the median and were mostly too high, most of all in the magnets Fe and FeSn, at 1.7 and 2.6 times the measured."}, "notes": ["BoltzTraP2 interpolated the bands from 11551 irreducible k-points. The sums over the Fermi surface are at 300 K, without spin–orbit coupling. The plasma frequency is Drude's, unscreened. All electrons are taken to have one mean free path λ, which isn't calculated. Correlations that make electrons heavier are left out."], "values": {"plasma_frequency_eV": 7.36, "rms_fermi_velocity_1e5_m_per_s": 11.2, "resistivity_times_mean_free_path_1e-16_ohm_m2": 10.8, "lowest_plasma_frequency_eV": 5.68, "highest_plasma_frequency_eV": 9.25, "resistivity_times_mean_free_path_along_best_axis_1e-16_ohm_m2": 7.8, "resistivity_times_mean_free_path_along_worst_axis_1e-16_ohm_m2": 16.3}, "structure": {"cell": {"a": 4.269, "b": 3.263, "c": 14.185, "beta": 98.45}, "sites": [["Mg", "2m", 0.1805, 0, 0.3611], ["Mg", "2m", 0.4465, 0, 0.8943], ["Zn", "1b", 0, 0.5, 0], ["Zn", "2n", 0.3622, 0.5, 0.7239], ["Ga", "2n", 0.092, 0.5, 0.1828], ["Ga", "2n", 0.2733, 0.5, 0.5472]], "relaxed_in": "r²SCAN", "starting_structure": "a calculated one from the Alexandria database"}, "ground_state": {"method": "r²SCAN", "program": "dft", "energy_above_hull_meV_per_atom": 69, "magnetic_order": "none"}, "notes_on_the_results": {"notes": ["The plasma frequency is 9.25 eV along b, 6.68 at 2° from a and 5.68 at 2° from the normal to the ab plane, with a root mean square of 7.36. On their own k-mesh, these sums have 0.29 states per eV and atom at the Fermi level.", "The resistivity times λ is 7.80 × 10⁻¹⁶ Ω m² along b, 11.5 at 2° from a and 16.3 at 2° from the normal to the ab plane, with a harmonic mean of 10.8.", "The remaining notes are on the crystal's structure and ground state.", "The crystal's structure is within 0.1 Å of space group Cmmm.", "The crystal's relaxation began in space group P-1 with 11 atoms in the primitive cell, and ended within 0.03 Å of the higher symmetry of space group P2/m."]}, "run_times": {"this_property": ["r²SCAN single point with band energies, 15 runs (11 atoms, 224 k-points): from 15 s (bands at 217 k-points) to 56 s (bands at 2,013 k-points) on 16 vCPUs, summing to 8.6 min.", "BoltzTraP2, band interpolation and Boltzmann transport, 3 runs (11 atoms, 9 bands): from 13 s (217 irreducible k-points) to 19 s (1,442 irreducible k-points) on 4 vCPUs (AMD EPYC), summing to 45 s.", "BoltzTraP2, band interpolation and Boltzmann transport, 2 runs (11 atoms, 9 bands): 59 s (4,026 irreducible k-points) and 7.9 min (11,551 irreducible k-points) on 32 vCPUs (AMD EPYC).", "Together these used 7.1 vCPU-hours."]}}